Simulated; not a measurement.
{"formula": "MgAuF5", "space_group": "P-1", "property": "relaxed structure and formation energy", "method": {"name": "r²SCAN", "program": "our DFT code", "known_error": "On oxides and halides in our tests, it missed measured formation enthalpies by 0.07 eV per atom and volumes by 1% on average. Its competing phases and elements may have used any of our builds. Put on one zero, their energies agreed within 0.13 meV per atom in nine of ten, but about one magnetic run in fifty ended in another state."}, "notes": ["A learned potential took the relaxation's first steps, and DFT finished it. No distortion of lower symmetry was looked for, except any that an order of spins or orbitals brings, so the crystal may be unstable against one.", "The values with spin–orbit coupling rest on a further run, with no atom moved. All the others leave it out. In our tests on six compounds, our DFT code and VASP differed by 0.01 eV per atom on average in the coupling's effect on the formation energy.", "The hull is built from a list of measured and predicted phases of these elements, in the same method. Most of those were relaxed by a learned potential and then loosely by DFT, which in a few left the potential's cell as it was.", "In our tests the cohesive energies of 22 transition metals missed by 0.4 eV per atom on average, and a compound carries its elements' errors in proportion.", "A label such as F1 counts that element's sites, in the structure's order.", "The formation energy is relative to hcp Mg, fcc Au and F₂ molecules.", "In our tests on compounds of Rh, Ir, Pd, Pt or Au with oxygen or a halogen, the gap in r²SCAN was typically 30 to 50% narrower than HSE06's, which may itself be too wide."], "values": {"formation_energy_eV_per_atom": -2.312, "energy_above_hull_meV_per_atom": 17, "cohesive_energy_eV_per_atom": 3.67, "band_gap_eV": 2.76, "gap_is_direct": false, "least_direct_gap_eV": 2.84, "density_g_per_cm3": 5.5, "volume_Å3_per_atom": 13.64, "magnetic_order": "none", "formation_energy_with_spin_orbit_eV_per_atom": -2.329, "band_gap_with_spin_orbit_eV": 2.74, "least_direct_gap_with_spin_orbit_eV": 2.81, "dimensions_of_bonding": 3, "is_polar": false, "nearest_neighbours_Å": {"Mg–F": 1.9, "Au–F": 1.93}, "neighbours": {"Mg": "6 F (2 at 1.90, 2 at 2.03 and 2 at 2.05 Å) [MgF₆ octahedron]", "Au": "4 F (2 at 1.93 and 2 at 1.94 Å) [AuF₄ square]", "F1": "2 Mg at 1.90 Å (180° apart)", "F2": "1 Au at 1.93 Å and 1 Mg at 2.03 Å", "F3": "1 Au at 1.94 Å and 1 Mg at 2.05 Å"}, "shortest_distances_of_other_pairs_Å": {"Mg–Au": 3.64, "Mg–Mg": 3.81, "Au–Au": 3.81}, "lowest_mixture_of_other_formulas": [{"formula": "MgAu2F8", "space_group": "P2_1/c", "share_of_atoms": 0.786, "formation_energy_eV_per_atom": -1.918, "structure_is_from": "the Materials Project"}, {"formula": "MgF2", "space_group": "P4_2/mnm", "share_of_atoms": 0.214, "formation_energy_eV_per_atom": -3.835, "structure_is_from": "the Materials Project"}], "energy_above_that_mixture_meV_per_atom": 17}, "structure": {"cell": {"a": 3.807, "b": 4.985, "c": 5.4, "alpha": 91.22, "beta": 97.67, "gamma": 109.53}, "sites": [["Mg", "1a", 0, 0, 0], ["Au", "1g", 0, 0.5, 0.5], ["F", "1d", 0.5, 0, 0], ["F", "2i", 0.14, 0.3629, 0.8157], ["F", "2i", 0.1842, 0.2353, 0.3363]], "relaxed_in": "r²SCAN", "before_relaxation": {"source": "a calculated one, made by putting other elements into a structure from the Materials Project or the Crystallography Open Database and relaxing it with the learned potential PET-OMat", "space_group": "P-1", "cell": {"a": 3.843, "b": 5.109, "c": 5.544, "alpha": 91.78, "beta": 97.06, "gamma": 107.83}, "sites": [["Mg", "1a", 0, 0, 0], ["Au", "1g", 0, 0.5, 0.5], ["F", "1d", 0.5, 0, 0], ["F", "2i", 0.1243, 0.3514, 0.8072], ["F", "2i", 0.182, 0.2376, 0.3301]]}}, "notes_on_the_results": {"notes": ["Through its 6 F, Mg shares corners with 2 Mg (Mg–F–Mg 180°) and 4 Au. Through its 4 F, Au shares corners with 4 Mg.", "Another structure of this formula, one built by analogy with a form of CuMgF₅, in space group C2/c, lies 124 meV per atom above the crystal.", "No moments survive from a start with parallel spins.", "The band gap is indirect, from the zone-boundary point k = (−0.5, 0.5, 0.5) to a point near k = (−0.18, 0.39, 0.45). The least direct gap lies at the zone-boundary point k = (−0.5, 0.5, 0.5). Here k is in the reciprocal axes of the conventional cell."]}, "run_times": {"relaxation_and_ground_state": ["Our DFT code, r²SCAN single point, 3 runs (7 atoms): from 8 s (96 k-points, spin-polarised) to 24 s (420 k-points) on 4 vCPUs, summing to 43 s.", "Our DFT code, r²SCAN relaxation (7 atoms, 96 k-points, 6 steps): 5 s on 4 vCPUs (AMD EPYC 9R45).", "Our DFT code, r²SCAN single point with band energies, 2 runs (7 atoms, 96 k-points): 7 s (bands at 90 k-points) and 11 s (bands at 347 k-points) on 4 vCPUs.", "Our DFT code, r²SCAN+SOC single point with band energies (7 atoms, 60 k-points, bands at 14 k-points): 10 s on 4 vCPUs (Intel Xeon 6975P-C).", "Together these used 5.1 vCPU-minutes."]}}